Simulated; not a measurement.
{"formula": "Ni3TeO8", "space_group": "P2", "property": "relaxed structure and formation energy", "method": {"name": "r²SCAN+U (U = 2.4 eV on Ni)", "program": "dft", "known_error": "On oxides and halides with a U in our tests, it missed measured formation enthalpies by 0.03 eV per atom and volumes by 1% on average. Its competing phases and elements may have used one too. Put on one zero, their energies agreed within 0.13 meV per atom in nine of ten, but about one magnetic run in fifty ended in another state."}, "notes": ["A learned potential took the relaxation's first steps, and DFT finished it. No distortion of lower symmetry was looked for, except any that an order of spins or orbitals brings, so the crystal may be unstable against one.", "The values with spin–orbit coupling rest on a further run, with no atom moved and the spins started along c. All the others leave it out.", "The hull is built from a list of measured and predicted phases of these elements, in the same method. Most of those were relaxed by a learned potential and then loosely by DFT, which in a few left the potential's cell as it was.", "The energies of the metals with a U, and of O₂, F₂ and Cl₂, each have a shift that is fitted to measured formation enthalpies.", "A label such as Ni1 counts that element's sites, in the structure's order.", "The formation energy is relative to Ni's fitted energy, trigonal Te and O₂'s fitted energy.", "r²SCAN+U can choose the wrong magnetic order, or give one to a crystal that really has none."], "caution": "Some of these results are doubtful; see the notes after them.", "values": {"formation_energy_eV_per_atom": -0.887, "energy_above_hull_meV_per_atom": 165, "band_gap_eV": 0.0, "states_at_fermi_level_per_eV_per_atom": 0.03, "unenhanced_sommerfeld_coefficient_mJ_per_K2_per_mol_of_atoms": 0.07, "density_g_per_cm3": 6.06, "volume_Å3_per_atom": 9.85, "magnetic_order": "ferromagnetic", "kind_of_order_is_decided_in_this_method": true, "net_moment_μB_per_formula_unit": 4.0, "formation_energy_with_spin_orbit_eV_per_atom": -0.882, "band_gap_with_spin_orbit_eV": 0.0, "states_at_fermi_level_with_spin_orbit_per_eV_per_atom": 0.03, "dimensions_of_bonding": 3, "is_polar": true, "nearest_neighbours_Å": {"Ni–O": 1.89, "Te–O": 1.91}, "neighbours": {"Ni1 and Ni2": "6 O at 1.92 to 1.99 Å [NiO₆ octahedron, angles 82 to 98°]", "Ni3": "6 O (2 at 1.89, 2 at 1.90 and 2 at 1.92 Å) [NiO₆ octahedron, angles 81 to 96°]", "Te": "6 O (2 at 1.91, 2 at 1.93 and 2 at 1.95 Å) [TeO₆ octahedron, angles 80 to 97°]", "O1": "3 Ni (1 at 1.90, 1 at 1.92 and 1 at 1.98 Å)", "O2": "1 Te at 1.91 Å and 2 Ni at 1.95 and 1.99 Å", "O3 and O4": "2 Ni at 1.89 to 1.99 Å and 1 Te at 1.93 to 1.95 Å"}, "shortest_distances_of_other_pairs_Å": {"Ni–Ni": 2.95}, "lowest_mixture_of_other_formulas": [{"formula": "Ni3TeO6", "space_group": "R3", "share_of_atoms": 0.833, "formation_energy_eV_per_atom": -1.263, "structure_is_from": "the Materials Project"}, {"formula": "O2", "share_of_atoms": 0.167}], "energy_above_that_mixture_meV_per_atom": 165}, "structure": {"cell": {"a": 4.387, "b": 5.507, "c": 4.896, "beta": 88.59}, "sites": [["Ni", "1a", 0, 0, 0], ["Ni", "1b", 0, 0.6995, 0.5], ["Ni", "1c", 0.5, 0.4983, 0], ["Te", "1d", 0.5, 0.2052, 0.5], ["O", "2e", 0.2298, 0.7283, 0.1633], ["O", "2e", 0.2457, 0.9633, 0.6662], ["O", "2e", 0.2658, 0.2458, 0.1754], ["O", "2e", 0.2698, 0.4631, 0.6821]], "relaxed_in": "r²SCAN+U (U = 2.4 eV on Ni)", "before_relaxation": {"source": "a calculated one from the Alexandria database", "space_group": "P2", "cell": {"a": 4.426, "b": 5.614, "c": 4.993, "beta": 90.89}, "sites": [["Ni", "1a", 0, 0, 0], ["Ni", "1b", 0, 0.7034, 0.5], ["Ni", "1c", 0.5, 0.5016, 0], ["Te", "1d", 0.5, 0.2013, 0.5], ["O", "2e", 0.2043, 0.7296, 0.1574], ["O", "2e", 0.2529, 0.9624, 0.6669], ["O", "2e", 0.2569, 0.2414, 0.1744], ["O", "2e", 0.2718, 0.4611, 0.6706]]}}, "notes_on_the_results": {"notes": ["The states at the Fermi level are averaged over about 0.1 eV. Its bands overlap so little that this average may be what gives it most of them, so they and the Sommerfeld coefficient are only rough.", "Through their 6 O, Ni1 and Ni2 each share edges with 2 Ni, and corners with 4 Ni (Ni–O–Ni 128 to 131°) and 4 Te. Through its 6 O, Ni3 shares edges with 2 Te, and corners with 8 Ni (Ni–O–Ni 128 to 131°). Through its 6 O, Te shares edges with 2 Ni, and corners with 8 Ni.", "Another structure of this formula, one built by analogy with a form of Co₃TeO₈, in space group P6_3mc, lies 3 meV per atom above the crystal, which counts as a tie, and its volume is about 6% larger.", "The gap depends on the magnetic order: on the k-points of the final runs in r²SCAN+U, an order with opposed spins at +5.9 meV per Ni has a gap of about 0.3 eV, where the given order has none.", "A distortion to a lower symmetry strains the crystal by up to 1.5% and shifts atoms by up to 0.07 Å, which is averaged out in the structure that is given. Before that averaging, Ni1 has 6 O at 1.92 to 2.05 Å; Ni2 has 6 O at 1.91 to 2.05 Å; Ni3 has 6 O at 1.87 to 1.94 Å.", "Occupations of the d shells' natural orbitals, out of 1 for each spin, with U = 2.4 eV on Ni: Ni1, majority 1.00, 0.99 × 2, 0.96, 0.82 and minority 0.99 × 3, 0.23, 0.18; Ni2, majority 1.00, 0.99 × 2, 0.96, 0.81 and minority 0.99 × 2, 0.95, 0.25, 0.19; Ni3, majority 1.00, 0.99 × 2, 0.76, 0.71 and minority 0.99 × 2, 0.97, 0.36, 0.33.", "The electrons with a U may settle in several states, and this is the lowest that a search found in this cell.", "It has no gap, as the valence and conduction bands overlap, by at least 0.10 eV.", "With spin–orbit coupling it has no gap, as the valence and conduction bands, of both spins together, overlap by at least 0.11 eV. Without it there is none, as they overlap by at least 0.10 eV. The two overlaps come from different k-points, so a change in them needn't all be the coupling's.", "The crystal comes out as a metal with its U, which suits insulators: a U favours moments, and an order of charges or orbitals that would open a gap can be missed."]}, "run_times": {"relaxation_and_ground_state": ["The learned potential PET-OMat, first guess at the structure, which DFT may not use (12 atoms): 10 s on 4 vCPUs (AMD EPYC).", "r²SCAN+U single point, 27 runs: from 16 s (12 atoms, 160 k-points, light settings) to 2.0 min (12 atoms, 144 k-points, spin-polarised, light settings) on 4 vCPUs (AMD EPYC), summing to 15 min.", "r²SCAN+U single point, 49 runs (spin-polarised): from 15 s (12 atoms, 160 k-points, light settings) to 3.5 min (24 atoms, 432 k-points) on 16 vCPUs (AMD EPYC), summing to 36 min.", "r²SCAN+U search for the lowest filling of the orbitals, 4 runs (spin-polarised, light settings): from 35 s to 98 s (both of those: 12 atoms, 24 k-points) on 4 vCPUs (AMD EPYC), summing to 3.6 min.", "r²SCAN+U relaxation, 17 runs: from 24 s (12 atoms, 160 k-points, spin-polarised, 4 steps) to 3.8 min (24 atoms, 192 k-points, spin-polarised, 13 steps) on 16 vCPUs (AMD EPYC), summing to 23 min.", "r²SCAN+U single point, 2 runs (12 atoms, 144 k-points, spin-polarised, light settings): 98 s to 6.8 min each on 4 vCPUs (AMD EPYC).", "r²SCAN+U single point, 15 runs (spin-polarised, light settings): from 38 s (24 atoms, 80 k-points) to 6.0 min (24 atoms, 84 k-points) on 16 vCPUs (AMD EPYC), summing to 34 min.", "r²SCAN+U single point (48 atoms, 40 k-points, spin-polarised, light settings): 7.1 min on 32 vCPUs (AMD EPYC).", "r²SCAN+U single point with band energies, 4 runs (12 atoms, 720 k-points, spin-polarised): from 42 s (bands at 22 k-points) to 1.8 min (bands at 451 k-points) on 16 vCPUs (AMD EPYC), summing to 5.1 min.", "r²SCAN+U single point with density of states (12 atoms, 180 k-points, 1,440-point k-mesh for the density of states, spin-polarised): 2.0 min on 16 vCPUs (AMD EPYC).", "r²SCAN+U+SOC single point with density of states (12 atoms, 180 k-points, 1,440-point k-mesh for the density of states): 11 min on 16 vCPUs (AMD EPYC).", "r²SCAN+U+SOC single point with band energies (12 atoms, 180 k-points, bands at 22 k-points): 3.7 min on 16 vCPUs (AMD EPYC).", "Together these used 36 vCPU-hours."]}}